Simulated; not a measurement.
{"formula": "NaLi(NO3)2", "space_group": "C2/c", "property": "band gap", "method": {"name": "HSE06, without phonons or spin–orbit coupling, but for the values that name the coupling", "program": "dft", "known_error": "In our tests on crystals other than halides to which it gave 4 to 6 eV, HSE06 missed 14 measured band gaps by 0.4 eV on average, nearly always too narrow, and 28 edges of absorption by as much, either way."}, "notes": ["The nitrate ion also absorbs light near 4.1 eV, by an excitation within the ion, which a band gap leaves out (in water at 303 nm: Holliman et al., 2017, Sci. Rep. 7, 11105).", "HSE06's band edges were sought on its k-mesh, at points where the ground state's bands lie at or near their edges, and where its own levels pointed to a narrower gap. So a place that symmetry doesn't fix is usually taken from those bands, and is only rough.", "Coordinates of k are in the reciprocal axes of the conventional cell."], "structure": {"cell": {"a": 8.09, "b": 9.611, "c": 5.961, "beta": 105.04}, "sites": [["Na", "4e", 0, 0.1261, 0.25], ["Li", "4e", 0, 0.5959, 0.25], ["N", "8f", 0.2507, 0.3566, 0.243], ["O", "8f", 0.1175, 0.4119, 0.118], ["O", "8f", 0.1357, 0.0696, 0.6335], ["O", "8f", 0.2333, 0.2732, 0.7543]], "relaxed_in": "r²SCAN", "starting_structure": "a calculated one from the Alexandria database"}, "values": {"band_gap_eV": 5.01, "gap_type": "indirect, but nearly direct", "valence_top_at": "near k = (0.67, 0, −0.33)", "conduction_bottom_at": "zone-boundary point k = (0, 1, 0)", "least_direct_gap_eV": 5.02, "least_direct_gap_at": "zone-boundary point k = (0, 1, 0)", "band_gap_with_spin_orbit_eV": 5.01}, "ground_state": {"method": "r²SCAN", "program": "dft", "energy_above_hull_meV_per_atom": 30, "band_gap_eV": 3.52, "magnetic_order": "none"}, "notes_on_the_results": {"notes": ["Spin–orbit coupling doesn't change the gap in r²SCAN on this structure, and so is taken not to change HSE06's."]}, "run_times": {"this_property": ["HSE06 single point with band energies (20 atoms, 24 k-points, bands at 6 k-points): 12 s on 16 vCPUs (Intel Xeon).", "r²SCAN+SOC single point with band energies (20 atoms, 40 k-points, with a search for the band edges over many further k-points): 12 s on 16 vCPUs (Intel Xeon).", "Together these used 6.4 vCPU-minutes.", "Of these, the runs added for a study of the band edges with spin–orbit coupling (methods run: r²SCAN+SOC) used 3.2 vCPU-minutes.", "A calculation may also rest on runs that weren't added for it."]}}